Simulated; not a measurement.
{"formula": "K6MoP4", "space_group": "P6_3mc", "property": "Bader charges", "method": {"name": "r²SCAN+rVV10, with Bader's analysis of the density", "program": "our DFT code", "known_error": "In our tests on over 100 crystals, our DFT code's and VASP's mean charges of an element differed by 0.01 e in the median, and by about 0.3 e at most, in perchlorates, where our DFT code's match a calculation with all the electrons."}, "notes": ["Sites are numbered by element in the order of the structure's list, and are given only where an element's atoms differ by 0.05 e or more.", "A Bader charge is not an oxidation state: in a salt it's usually smaller, and in an alloy it also counts how the atoms share the space.", "Our own script averages the atoms' charges, and gives any maximum of the density on a bond between two like atoms of a non-metal or metalloid to those atoms."], "caution": "The crystal's structure or ground state is in some doubt; see the notes after the results.", "values": {"mean_charges_e": {"K": 0.76, "Mo": 1.0, "P": -1.39}, "charges_of_unlike_sites_e": {"P1": -1.34, "P2": -1.4}, "mean_basin_volumes_Å3": {"K": 23.2, "Mo": 17.0, "P": 43.1}}, "structure": {"cell": {"a": 9.984, "c": 7.897}, "sites": [["K", "6c", 0.1458, 0.8542, 0], ["K", "6c", 0.4683, 0.5317, 0.3151], ["Mo", "2b", "1/3", "2/3", 0.7065], ["P", "2b", "1/3", "2/3", 0.9976], ["P", "6c", 0.2058, 0.7942, 0.6137]], "relaxed_in": "r²SCAN+rVV10", "starting_structure": "a calculated one from the Alexandria database"}, "ground_state": {"method": "r²SCAN+rVV10", "program": "our DFT code", "energy_above_hull_meV_per_atom": 0, "magnetic_order": "none"}, "notes_on_the_results": {"notes": ["The basins leave out 4% of the cell, where the density is under 0.001 electrons per bohr³.", "The remaining notes are on the crystal's structure and ground state.", "At its size, the gap in r²SCAN+rVV10 is typically 20 to 40% too narrow, by our tests, and can be under half the real one."]}, "run_times": {"this_property": ["Our DFT code, r²SCAN+rVV10 single point with Bader charges (22 atoms, 80 k-points): 12 s on 16 vCPUs (AMD EPYC)."]}}